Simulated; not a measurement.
{"formula": "NbV2Te6", "space_group": "C2/m", "property": "one free layer's structure and bands, and the energy to peel it off the crystal", "method": {"name": "r²SCAN+rVV10", "program": "dft", "known_error": "Layers with moments or a Hubbard U are all but untested against measurement, and in our tests of r²SCAN+rVV10 on others its exfoliation energies lay within the wide scatter of measurements for three crystals and 35% under the one measurement for a fourth, and of gapless layers only graphene has been compared, whose work function it put 0.3 eV too low."}, "notes": ["The layer's values leave out spin–orbit coupling.", "The free layer keeps the order of spins that it has within the crystal, and no other was tried.", "r²SCAN can give a metal moments that the real one lacks, so the layer's may be false, and so may the bands that it has with them.", "The shortest contact between the crystal's layers is Te–Te.", "The layer was relaxed with about 14 Å of vacuum between its images, keeping its symmetry, and wasn't tested for distortions or unstable vibrations. Its cell is converged to about 0.3% by its stress, with any steps made between relaxations in fixed cells.", "The space group and the ground state are the bulk crystal's, as are the sizes of the errors in the later notes, though their warnings about the method hold for the layer too.", "The remaining notes are on the crystal's structure and ground state.", "r²SCAN+rVV10 can give a metal moments that are too large, or that the real one lacks, and can choose the wrong order."], "caution": "The crystal's structure or ground state is in some doubt; see the notes after the results.", "structure": {"free_layer": {"layer_group_in_its_standard_setting": "c2/m11", "cell": {"a": 3.574, "b": 9.762, "gamma": 100.55}, "columns": ["element", "x", "y", "height_Å", "moment_within_its_sphere_μB"], "atoms": [["Nb", 0.0, 0.0, 0.0, 0.0], ["V", 0.338, 0.6761, -0.001, -1.66], ["V", 0.662, 0.3239, 0.001, 1.66], ["Te", 0.5573, 0.1147, -1.837, -0.01], ["Te", 0.8873, 0.7747, -1.791, 0.07], ["Te", 0.2233, 0.4466, -1.686, -0.07], ["Te", 0.7767, 0.5534, 1.686, 0.07], ["Te", 0.1127, 0.2253, 1.791, -0.07], ["Te", 0.4427, 0.8853, 1.837, 0.01]], "relaxed_in": "r²SCAN+rVV10"}, "bulk_crystal": {"cell": {"a": 17.502, "b": 3.587, "c": 8.228, "beta": 110.93}, "sites": [["Nb", "2a", 0, 0, 0], ["V", "4i", 0.3395, 0, 0.6784], ["Te", "4i", 0.17, 0, 0.0842], ["Te", "4i", 0.1699, 0, 0.5778], ["Te", "4i", 0.4971, 0, 0.2572]], "relaxed_in": "r²SCAN+rVV10", "starting_structure": "a calculated one from the Alexandria database"}}, "values": {"exfoliation_energy_meV_per_Å2": 22.4, "exfoliation_energy_meV_per_atom": 86, "layer_band_gap_eV": 0.0, "layer_states_at_fermi_level_per_eV_per_atom": 0.32, "layer_work_function_eV": 5.05, "layer_magnetic_order": "antiferromagnetic", "layer_thickness_between_outermost_nuclei_Å": 3.67, "layer_strain_when_freed_percent": -0.4, "layer_spacing_in_the_crystal_Å": 6.98, "shortest_contact_between_layers_Å": 3.96}, "ground_state": {"method": "r²SCAN+rVV10", "program": "dft", "energy_above_hull_meV_per_atom": 73, "magnetic_order": "antiferromagnetic"}, "notes_on_the_results": {"notes": ["The remaining notes are on the crystal's structure and ground state.", "Against the structure on which the magnetic orders were first compared, the lowest one's relaxation strains the crystal by up to 1.5% and shifts atoms by up to 0.08 Å."]}, "run_times": {"this_property": ["r²SCAN+rVV10 single point, 11 runs (spin-polarised): from 21 s (9 atoms, 96 k-points, cell with vacuum) to 3.5 min (18 atoms, 480 k-points) on 16 vCPUs, summing to 22 min.", "r²SCAN+rVV10 relaxation in a fixed cell, 4 runs (9 atoms, 96 k-points, spin-polarised, cell with vacuum): from 31 s (4 steps) to 51 s (5 steps) on 16 vCPUs (AMD EPYC), summing to 2.5 min.", "r²SCAN+rVV10 single point with band energies (9 atoms, 96 k-points, bands at 123 k-points, spin-polarised, cell with vacuum): 45 s on 16 vCPUs (AMD EPYC).", "Together these used 6.6 vCPU-hours."]}}